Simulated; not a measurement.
{"fragment": "TiI2", "formula": "TiI2", "face": "Ti₅Si₃(0001)", "about": "Part of a network of reactions for the thermal atomic layer deposition of Ti5Si3 on itself. The slab was cut from the crystal at rev-vdW-DF2's lattice (a = 7.444, c = 5.105 Å), and is 7.7 Å thick, with its lowest 53% of atoms held and Si and Ti outermost. In rev-vdW-DF2 it had the lowest surface energy of 13 endings of 3 low-index faces that aren't polar, each in its smallest cell, at chemical potentials midway between those of the film's equilibria with its two neighbouring solids. It's a magnet in rev-vdW-DF2, with up to 0.3 μB on an atom, and the learned potentials that proposed its structures take no spin. In rev-vdW-DF2's tests of this slab with Cl, CO and an adatom, a finer k-mesh than the energies' moved an energy of adsorption by up to 0.005 eV (0.2%), and more held layers by 0.08 eV (3.8%), where the percentages are of those energies' mean size. The moments lie in the slab's held underside, and the calculated crystal has none. They vary by a few μB a cell with the method and the k-mesh, at little cost in energy. r²SCAN+rVV10 would make the clean slab a stronger magnet, and 10 meV an atom lower than without spin, but that state isn't used.", "method": "Plane-wave PAW DFT. rev-vdW-DF2 made the structures and vibrations, from starts that learned potentials proposed, and r²SCAN+rVV10, optB88-vdW and RPBE are single points on those structures. optB88-vdW is close kin to rev-vdW-DF2, so their agreement shows little, and RPBE has no dispersion, so it binds large fragments too weakly. A star marks what is adsorbed. Each fragment is alone in its cell on a clean face, where a film that grows is crowded and rough. Energies are electronic, with no zero-point energy unless they say so. The slab is Ti54Si36, with its lowest 48 atoms held, in a cell of 1.44 nm² by 22.5 Å, with a dipole correction. Its k-mesh is 2×2 shifted for structures and 3×3 shifted for energies, which are extrapolated from a Gaussian smearing of 0.2 eV. Each energy had a search for lower electronic states. rev-vdW-DF2's also tested for a magnet, and the other methods have spin only where it found one. Free molecules and solids were relaxed in rev-vdW-DF2 too, in cells and meshes of their own, and each method has one cutoff for them and the slab. Atoms count as bonded within 1.22 times the sum of their covalent radii plus 0.1 Å, and hollows of different stacking aren't told apart. Wavenumbers are with the slab held still, so by the reduced mass the stretch of a bond to one of its atoms is too low, by up to about half where that atom is much the lighter.", "search": "The learned potential PET-MAD relaxed 112 starts, which were made by docking it at random sites. It then tried 64 changes to the lowest. Another learned potential relaxed 144 more starts. DFT relaxed 3 of the proposed structures.", "known_errors": ["Against 9 binding energies of H, O and small molecules on Ru, Rh and Ir, derived from measurements, the mean absolute error was 0.33 eV (29% of the mean size) in rev-vdW-DF2, 0.49 (43%) in r²SCAN+rVV10, 0.33 (29%) in optB88-vdW and 0.29 (25%) in RPBE. In rev-vdW-DF2, all of them were too strong. RPBE's error is mostly that of NH₃ and two alkanes, which it binds too weakly or not at all. In rev-vdW-DF2, 7 differences between them of over 0.2 eV (0.61 on average) were 25% off, and 100% had the right sign. So rev-vdW-DF2 missed our pass mark (0.2 eV and 25%, with differences under 50% off and 85% right in sign). Trends between faces are barely tested. No measured case had a halogen, a precursor or a large ligand, or was on Mo or a compound.", "In all 26 whole reactions that were checked against tabulated enthalpies (of metal halides, carbonyls and RuO₄), all four methods put the way from the gaseous precursor to the film too far uphill, by a mean 1.6 to 1.9 eV a molecule (47% to 57% of the mean size). Their spread doesn't show this error, and how it's shared among the steps is unknown.", "A random 75 early fragments were searched again, about three times as hard and from another seed. In rev-vdW-DF2 that found a state over 0.1 eV lower (3% of a mean formation energy) in 6 of them, by at most 0.8 eV. The larger ones among them had had about 50 to 65 starts on PET-MAD, where later ones have 112."], "first_starts_that_became_something_else_on_PET-MAD": {"TiI* + I*": 54}, "formation_energy_eV": {"reaction": "Ti(solid) + 2 HI(g) → TiI2* + H2(g)", "rev-vdW-DF2": -4.96, "r²SCAN+rVV10": -5.21, "optB88-vdW": -5.03, "RPBE": -4.13, "range": "1.08 eV, 22% of their mean size (0.25 eV without RPBE)", "signs": "agree"}, "in_rev-vdW-DF2": {"bonded": "Ti to 3 Si and 4 Ti; I to 1 Ti (×2)", "bonds_to_the_slab_Å": {"Ti1–Ti(s)": [2.59, 3.08, 3.09, 3.31], "Ti1–Si(s)": [2.63, 2.7, 2.7], "I2–Ti(s)": [2.83], "I3–Ti(s)": [2.82]}, "own_bonds_Å": {"Ti1–I2": 2.8, "Ti1–I3": 2.81}, "bader_charge_e": 0.03, "bader_charges_e": {"Ti1": 1.13, "I2": -0.55, "I3": -0.55}, "work_function_eV": {"clean": 4.54, "with_it": 4.65}, "d_band_centre_of_the_bonded_atoms_when_clean_eV": 1.02, "moment_of_the_cell_μB": {"clean": 2.07, "with_it": 4.79}, "largest_move_of_a_slab_atom_Å": 0.18, "wavenumbers_cm-1": "29 33 52 68 93 100 162 207 226", "structure_Å": "Ti1 0.00 0.00 1.32; I2 -0.25 -2.38 2.76; I3 -1.76 1.64 2.77; Ti(s) 0.12 0.01 -1.27; Ti(s) -2.05 1.87 -0.02; Ti(s) 2.78 0.97 -0.20; Ti(s) -0.41 -2.75 -0.04; Si(s) -2.05 -0.78 -0.13; Si(s) 0.49 2.28 -0.05; Si(s) 1.91 -1.39 0.02"}, "doubts": ["Some of these results are doubtful; see the notes after them."], "notes_on_the_results": {"doubts": ["It has no spin in r²SCAN+rVV10, which would make the slab a stronger magnet. Its energy includes rev-vdW-DF2's change with spin less the clean slab's, of -0.06 eV.", "In DFT 2 of its 3 starts didn't stay whole, and the lowest of those became Ti* + 2 I*, so this minimum may be a high and short-lived one, whose energy is no guide to how strongly the face binds it."]}, "run_times": ["a search for a fragment's poses with the learned potential PET-MAD (93 atoms): 503 s on 16 vCPUs (AMD EPYC).", "relaxations with a learned potential, and not DFT (93 atoms): 21 s on one shared H100.", "rev-vdW-DF2 relaxation of a slab, 4 runs (90 to 93 atoms): 295 to 1,083 s each on 16 vCPUs (AMD EPYC, Intel Xeon).", "rev-vdW-DF2 single point on a slab, with a search for lower electronic states, 5 runs (90 to 93 atoms): 83 to 2,087 s each on 16 vCPUs (AMD EPYC, Intel Xeon).", "r²SCAN+rVV10 single point on a slab, with a search for lower electronic states, 2 runs (90 to 93 atoms): 179 to 187 s each on 16 vCPUs (AMD EPYC).", "optB88-vdW single point on a slab, with a search for lower electronic states, 2 runs (90 to 93 atoms): 1,103 to 1,603 s each on 16 vCPUs (Intel Xeon).", "RPBE single point on a slab, with a search for lower electronic states, 2 runs (90 to 93 atoms): 469 to 799 s each on 16 vCPUs (AMD EPYC).", "rev-vdW-DF2 force constants of an adsorbate by finite differences in the DFT code (93 atoms): 771 s on 16 vCPUs (AMD EPYC)."]}